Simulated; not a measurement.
{"formula": "KCeTe4", "space_group": "P4/nbm", "property": "effective masses", "method": {"name": "r²SCAN+rVV10 without spin–orbit coupling or phonons, as the bare bands' conductivity masses, averaged over each edge's carriers at 300 K", "program": "The DFT code and BoltzTraP2 26.3.1", "known_error": "We have no test on magnets or on f bands, whose masses depend strongly on the functional."}, "notes": ["A carrier's mass is the harmonic mean over directions.", "The distance to the next band is the least at one k-point, among the states within 0.1 eV of the edge.", "A density-of-states mass is that of one band with both spins which would hold as many carriers.", "Spin–orbit coupling on its heavy atoms can change the masses markedly.", "The moments are held in their order, which a real crystal may have lost at 300 K. Another order, even of nearly the same energy, can halve or double a heavy mass.", "Values are capped at 50 mₑ. A heavier mass is only rough, and the interpolation's noise can make it far too light.", "Coordinates of k are in the reciprocal axes of the conventional cell.", "The remaining notes are on the crystal's structure and ground state.", "r²SCAN leaves the 4f electron of trivalent Ce at the Fermi level, which can make an insulator a metal. A partly filled 4f shell has several states in r²SCAN, and a calculation can end in one that is up to 0.1 eV per atom above the lowest.", "The ground state leaves out spin–orbit coupling, which may narrow or close its gap.", "Beside the open 4f shell of trivalent Ce, Eu or Yb, the gap in r²SCAN+rVV10 usually opens at the 4f levels, and was 4 to 8 times too narrow in our tests on five oxides.", "r²SCAN+rVV10 can choose the wrong magnetic order, or give one to a crystal that really has none."], "caution": "Some of these results are doubtful; see the notes after them.", "values": {"electron_mass_mₑ": 1.6, "electron_masses_by_direction_mₑ": {"in the ab plane": 1.1, "along c": 37}, "electron_density_of_states_mass_mₑ": 5.3, "effective_density_of_conduction_states_at_300_K_per_cm3": 3.1e+20, "conduction_bottom_at": "near k = (0.46, 0, 0.48)", "distance_to_the_next_conduction_band_of_its_spin_eV": 0.0, "distance_to_the_conduction_bottom_of_the_other_spin_eV": 0.12, "hole_mass_mₑ": 1.6, "hole_masses_by_direction_mₑ": {"in the ab plane": 1.1, "along c": "over 50"}, "hole_density_of_states_mass_mₑ": 2.2, "effective_density_of_valence_states_at_300_K_per_cm3": 8.2e+19, "valence_top_at": "Z", "distance_to_the_next_valence_band_of_its_spin_eV": 0.01, "distance_to_the_valence_top_of_the_other_spin_eV": 0.01}, "structure": {"origin_choice": 2, "cell": {"a": 6.948, "c": 8.696}, "sites": [["K", "2a", 0.25, 0.25, 0], ["Ce", "2b", 0.25, 0.25, 0.5], ["Te", "8m", 0.1079, 0.8921, 0.2801]], "relaxed_in": "r²SCAN+rVV10", "starting_structure": "a calculated one from the Open Quantum Materials Database"}, "ground_state": {"method": "r²SCAN+rVV10", "program": "dft", "energy_above_hull_meV_per_atom": 8, "magnetic_order": "ferromagnetic", "kind_of_order_is_decided_in_this_method": false}, "notes_on_the_results": {"notes": ["Holes, whose edge lies at Z: 1.06 mₑ in the ab plane and 100 along c, with a harmonic mean of 1.58. Their density-of-states mass, that of one band with both spins which would hold as many carriers as all their valleys do, is 2.20 mₑ. At the edge's own wavevector, the next band of its spin lies 0.07 eV lower. Among the states within 0.1 eV of the edge, that vertical distance falls to about 0.01 eV. The other spin's edge lies about 0.01 eV lower.", "HSE06 puts the conduction bottom near k = (0.25, 0.25, 0), so the electrons' masses may differ from these.", "HSE06 puts the valence top at Γ, so the holes' masses may differ from these.", "The conduction band may be cerium's 4f, which r²SCAN misplaces.", "The remaining notes are on the crystal's structure and ground state.", "The magnetic order is undecided, since the lowest states are too close to rank with confidence."]}, "run_times": {"this_property": ["r²SCAN+rVV10 single point with band energies, 7 runs (12 atoms, 128 k-points, spin-polarised): from 38 s (bands at 2 k-points) to 3.2 min (bands at 320 k-points) on 16 vCPUs, summing to 12 min.", "BoltzTraP2, band interpolation and Boltzmann transport (12 atoms, 16 bands, 638 irreducible k-points): 15 s on 4 vCPUs (AMD EPYC).", "Together these used 3.1 vCPU-hours."]}}